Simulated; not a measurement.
{"step": "Ru(CO)4* → Ru(CO)3* + CO*", "face": "CsCl-type RuSi(110)", "about": "Part of a network of reactions for the thermal atomic layer deposition of RuSi on itself. The slab was cut from the crystal at rev-vdW-DF2's lattice (a = 2.931 Å), and is 6.3 Å thick, with its lowest 50% of atoms held and Ru and Si outermost. In rev-vdW-DF2 it had the lowest surface energy of 8 endings of 5 low-index faces that aren't polar, each in its smallest cell, at chemical potentials midway between those of the film's equilibria with its two neighbouring solids. In rev-vdW-DF2's tests of this slab with Cl, CO and an adatom, a finer k-mesh than the energies' moved an energy of adsorption by up to 0.03 eV (1.5%), a wider cell (where the site was the same) by 0.02 eV (1.1%), and more held layers by 0.04 eV (2.2%), where the percentages are of those energies' mean size. The film is taken to be this form of the crystal, though it may grow in another, or be amorphous.", "method": "Plane-wave PAW DFT in our DFT code. rev-vdW-DF2 made the structures and vibrations, from starts that learned potentials proposed, and r²SCAN+rVV10, optB88-vdW and RPBE are single points on those structures. optB88-vdW is close kin to rev-vdW-DF2, so their agreement shows little, and RPBE has no dispersion, so it binds large fragments too weakly. A star marks what is adsorbed. Each fragment is alone in its cell on a clean face, where a film that grows is crowded and rough. Energies are electronic, with no zero-point energy unless they say so. The slab is Ru32Si32, with its lowest 32 atoms held, in a cell of 0.97 nm² by 25 Å, with a dipole correction. Its k-mesh is 2×2 shifted for structures and 3×3 for energies, which are extrapolated from a Gaussian smearing of 0.2 eV. Each energy had a search for lower electronic states. rev-vdW-DF2's also tested for a magnet, and the other methods have spin only where it found one. Wavenumbers are with the slab held still, so by the reduced mass the stretch of a bond to one of its atoms is too low, by up to about half where that atom is much the lighter. Reactants and products are each at their lowest found, and apart, from runs that aren't among those timed here. For a metal complex that any cycle doses, a whole silane, H2, O2, O3 and N2O, that is only among the forms in which it lands from the gas. Free molecules and solids were relaxed in rev-vdW-DF2 too, in cells and meshes of their own, and each method has one cutoff for them and the slab. Atoms count as bonded within 1.22 times the sum of their covalent radii plus 0.1 Å, and hollows of different stacking aren't told apart.", "search": "The learned potential PET-MAD began 18 scans and 40 guesses with the bonds half made, and refined the lowest, which it also tried at 24 other places. Another learned potential climbed from 32 copies of the lowest tops. DFT tried 1 of the lowest paths, and a lower one may exist. Moves between sites and conformers are taken to be faster than the step. One calculator jumped between all these structures, which is the likely cause of any warning on its trajectory's energy.", "known_errors": ["Against 15 barriers of small molecules on Ru, Rh, Ir and NiAl, derived from measurements (three are those of functionals that match molecular beams, one of them RPBE), the mean absolute error was 0.41 eV (46% of the mean size) in rev-vdW-DF2, 0.50 (55%) in r²SCAN+rVV10, 0.35 (39%) in optB88-vdW and 0.16 (18%) in RPBE. On average rev-vdW-DF2 put the 7 from the gas 0.56 eV (77%) too low, the 5 splittings on the surface 0.29 eV (31%) too low and the 3 recombinations 0.28 eV (22%) too high. In rev-vdW-DF2, 29 differences between them of over 0.2 eV (0.87 on average) were 58% off, and 86% had the right sign. So rev-vdW-DF2 missed our pass mark (0.2 eV and 25%, with differences under 50% off and 85% right in sign). RPBE met it. Trends between faces are barely tested. No measured case had a halogen, a precursor or a large ligand, or was on Mo or a silicide.", "In all 26 whole reactions that were checked against tabulated enthalpies (of metal halides, carbonyls and RuO₄), all four methods put the way from the gaseous precursor to the film too far uphill, by a mean 1.6 to 1.9 eV a molecule (47% to 57% of the mean size). Their spread doesn't show this error, and how it's shared among the steps is unknown.", "A random 162 steps were searched again on PET-MAD alone, about three times as hard and from another seed. In rev-vdW-DF2 its top was over 0.1 eV lower (about 14% of a typical barrier) in 24, and that much higher in 11. Only 10 of the lower ones were converged saddles that lead to the products, and those were at most 0.5 eV lower.", "As a test of the program alone, VASP made r²SCAN+rVV10 single points on the same structures for 1099 steps of smaller fragments without spin. Its barriers differed from our DFT code's by a mean 0.004 eV (0.6% of their mean size), and by at most 0.03."], "outcome": "In DFT a rough band between a minimum of the reactants and one of the products showed no saddle above both, so the top is the highest minimum on it.", "top_above_the_reactants_eV": {"rev-vdW-DF2": 0.32, "r²SCAN+rVV10": 0.38, "optB88-vdW": 0.3, "RPBE": 0.29, "range": "0.09 eV, 28% of their mean size (0.08 eV without RPBE)"}, "top_above_the_free_molecule_eV": {"rev-vdW-DF2": -3.02, "r²SCAN+rVV10": -3.31, "optB88-vdW": -2.94, "RPBE": -1.55, "range": "1.76 eV, 65% of their mean size (0.37 eV without RPBE)", "signs": "agree"}, "reaction_energy_eV": {"rev-vdW-DF2": -0.4, "r²SCAN+rVV10": -0.4, "optB88-vdW": -0.38, "RPBE": -0.4, "range": "0.02 eV, 5% of their mean size (0.02 eV without RPBE)", "signs": "agree"}, "rates": {"about": "By transition-state theory, at kT/h over the highest in free energy of the top and the two sides, with no tunnelling, diffusion or count of equivalent paths. Where two fragments meet, a constant is per site, and is to be multiplied by both coverages. The adsorbate's atoms vibrate harmonically on a rigid slab, with imaginary modes and those under 50 cm⁻¹ raised to that, which understates the entropy of what is loosely bound.", "°C": [200, 300, 400], "forward": {"rev-vdW-DF2_zero_point_change_to_the_top_eV": -0.02, "rev-vdW-DF2_prefactor_over_the_top_at_300_°C_per_s": "1.8e+13", "log10_rate_constant_per_s": {"rev-vdW-DF2": [9.9, 10.6, 11.0], "r²SCAN+rVV10": [9.3, 10.0, 10.6], "optB88-vdW": [10.1, 10.7, 11.2], "RPBE": [10.2, 10.8, 11.2], "range": [0.9, 0.8, 0.6], "range_without_RPBE": [0.8, 0.7, 0.6]}}, "backward": {"rev-vdW-DF2_zero_point_change_to_the_top_eV": -0.01, "rev-vdW-DF2_prefactor_over_the_top_at_300_°C_per_s": "1.5e+13", "log10_rate_constant_per_s": {"rev-vdW-DF2": [5.5, 6.9, 7.9], "r²SCAN+rVV10": [4.8, 6.3, 7.4], "optB88-vdW": [5.8, 7.2, 8.2], "RPBE": [5.8, 7.1, 8.1], "range": [1.0, 0.9, 0.8], "range_without_RPBE": [1.0, 0.9, 0.8]}}, "from_the_gas": {"about": "Of an ideal gas that is trapped at every collision, and then either leaves or takes this step, on 15 sites a nm².", "collisions_per_site_and_s_at_10_Pa": [5500.0, 5000.0, 4600.0], "log10_chance_per_collision": {"rev-vdW-DF2": [0.0, 0.0, 0.0], "r²SCAN+rVV10": [0.0, 0.0, 0.0], "optB88-vdW": [0.0, 0.0, 0.0], "RPBE": [0.0, 0.0, 0.0], "range": [0.0, 0.0, 0.0], "range_without_RPBE": [0.0, 0.0, 0.0]}}}, "in_rev-vdW-DF2": {"apart": {"Ru(CO)4*": "Ru to 2 Ru and 2 Si; C to 1 Ru (×2)", "Ru(CO)3*": "Ru to 2 Ru and 2 Si; C to 1 Ru (×2)", "CO*": "C to 1 Ru"}, "along_the_path": {"before": {"eV_against_the_top_on_the_structures_mesh": -0.29, "parting_Ru1–C6_Å": 2.79, "bonded": "Ru to 2 Ru and 2 Si; C to 1 Ru (×2)"}, "top": {"eV_against_the_top_on_the_structures_mesh": 0.0, "parting_Ru1–C6_Å": 3.46, "bonded": "Ru to 2 Ru and 1 Si; C to 1 Ru (×3)"}, "after": {"eV_against_the_top_on_the_structures_mesh": 0.0, "parting_Ru1–C6_Å": 3.46, "bonded": "Ru to 2 Ru and 1 Si; C to 1 Ru (×3)"}}, "at_the_top": {"bonds_to_the_slab_Å": {"Ru1–Si(s)": [2.32], "Ru1–Ru(s)": [2.86, 2.89], "C4–Ru(s)": [2.21], "C6–Ru(s)": [1.9], "C8–Ru(s)": [2.21]}, "own_bonds_Å": {"Ru1–C2": 1.94, "C2–O3": 1.15, "Ru1–C4": 1.96, "C4–O5": 1.18, "C6–O7": 1.15, "Ru1–C8": 1.94, "C8–O9": 1.18}, "bader_charge_e": -0.71, "bader_charges_e": {"Ru1": 0.29, "C2": 0.92, "O3": -1.08, "C4": 0.76, "O5": -1.09, "C6": 0.9, "O7": -1.09, "C8": 0.77, "O9": -1.09}, "work_function_eV": {"clean": 5.14, "with_it": 5.95}, "d_band_centre_of_the_bonded_atoms_when_clean_eV": -1.33, "largest_move_of_a_slab_atom_Å": 0.25, "wavenumbers_cm-1": "36 46 53 57 73 77 92 104 163 187 192 282 322 392 397 401 413 415 439 447 453 461 508 1792 1818 1974 2016", "structure_Å": "Ru1 0.00 0.00 1.99; C2 -0.68 0.33 3.78; O3 -1.10 0.52 4.83; C4 1.87 0.53 2.17; O5 2.72 0.77 2.96; C6 -1.52 3.11 1.98; O7 -1.63 3.35 3.11; C8 0.34 -1.90 2.17; O9 0.54 -2.77 2.94; Si(s) -0.63 0.48 -0.19; Ru(s) 2.01 0.45 -0.04; Ru(s) 0.34 -1.99 -0.04; Ru(s) -1.37 2.88 0.10"}}, "doubts": ["Some of these results are doubtful; see the notes after them."], "notes_on_the_results": {"doubts": ["On PET-MAD the molecule broke as it landed in 27 of 112 tries, so it probably also has a faster way to split than this one."]}, "run_times": ["a search for a fragment's poses with the learned potential PET-MAD (73 atoms): 1,102 s on 16 vCPUs (AMD EPYC).", "a search for a step's saddles with the learned potential PET-MAD (73 atoms): 1,013 s on 16 vCPUs (AMD EPYC).", "rev-vdW-DF2 search for a saddle and its ends in our DFT code, with the learned potential PET-MAD choosing the steps (73 atoms): 2,493 s on 16 vCPUs (AMD EPYC).", "rev-vdW-DF2 relaxation of a slab in our DFT code (64 atoms): 22 s on 16 vCPUs (AMD EPYC).", "rev-vdW-DF2 single point on a slab in our DFT code, with a search for lower electronic states, 3 runs (64 to 73 atoms): 13 to 334 s each on 16 vCPUs (AMD EPYC).", "r²SCAN+rVV10 single point on a slab in our DFT code, with a search for lower electronic states, 2 runs (64 to 73 atoms): 79 to 181 s each on 16 vCPUs (AMD EPYC).", "optB88-vdW single point on a slab in our DFT code, with a search for lower electronic states, 2 runs (64 to 73 atoms): 22 to 49 s each on 16 vCPUs (AMD EPYC).", "RPBE single point on a slab in our DFT code, with a search for lower electronic states, 2 runs (64 to 73 atoms): 19 to 41 s each on 16 vCPUs (AMD EPYC).", "searches for saddles and their ends with a learned potential, and not DFT (73 atoms): 29 s on one shared H100.", "rev-vdW-DF2 force constants of an adsorbate by finite differences in our DFT code, 2 runs (73 atoms): 350 to 507 s each on 16 vCPUs (AMD EPYC)."]}